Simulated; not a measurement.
{"what": "the Al 2p and O 1s XPS lines at a defect", "defect": "a vacancy of O", "place": "2.6 Å into the amorphous Al₂O₃ from interface 2, β-Ga₂O₃(-201) over amorphous Al₂O₃", "stack": "amorphous Al₂O₃ on β-Ga₂O₃(-201)", "series": ["XPS lines: the O vacancy in a stack of amorphous Al₂O₃ on β-Ga₂O₃(-201), by its depth at interface 2, β-Ga₂O₃(-201) over amorphous Al₂O₃"], "model": "The clean cell has 270 atoms and is 10.6 × 10.6 Å in the plane. It repeats 14 Å of β-Ga₂O₃ and 11 Å of amorphous Al₂O₃, with no vacuum. The periodic stack has 14 Å of β-Ga₂O₃(-201), at its own lattice, and 11 Å of amorphous Al₂O₃, with two abrupt interfaces and no hydrogen. The glass was melted and quenched between the crystal's faces, with springs to keep the crystal whole, on the learned potential NEP89, and then annealed on the learned potential PET-MAD, while a restraint kept the layers from polarising along the normal. This one was chosen from 8 that r²SCAN relaxed, by their energies, gaps, built-in fields and odd coordinations. r²SCAN aged it by keeping whichever of 350 local disturbances lowered it, and relaxed its atoms and its period. It keeps a mean in-plane tension of 4 GPa, the interfaces' own included. It is one model of many possible local structures. The Al₂O₃ has partly ordered, following the crystal, with its O in five planes, so it is no true glass, though its band edges are taken as the glass's.", "method": "XPS binding energies by ΔSCF in VASP 6.6.1, with plane waves to 420 eV and PAW potentials, in the screened hybrid HSE06, the meta-GGA r²SCAN and the GGA PBEsol, each self-consistent. A binding energy is the total energy with one core electron taken from one atom, less the ground state's, with the atoms held. The valence electrons relax about the hole. The hole is spherical and has no spin, and the other core electrons are frozen, so there are no multiplets, spin–orbit splittings, satellites or widths. The structures were relaxed beforehand in our DFT code's HSE06. The runs have the one k-point (¼, ¼, ¼). The electron leaves the cell, and the hole's periodic images are removed by this study's own solution of Komsa and Pasquarello's model, with the layers' calculated optical permittivities. That leaves a lone hole at its nearest interface, with the thick layer on each side going on for ever, and with any layer of under 8.5 Å between them as it is. No layer has free carriers. The defect has the lowest form that a search found near its site, from starts that were built by rule or proposed by learned potentials. It's named as it was built, and its bonds show what it became. Only a few of the added and near atoms have a hole. Most near ones were picked for a bond to an added atom or for the largest change of their potential in our DFT code, so they aren't typical. Each charge has the spin that a search for lower electronic states found in our DFT code, and keeps it with the hole. Of the charges that stayed at the defect, those given are up to three that HSE06 has lowest as the Fermi level crosses the upper half of the gap of β-Ga₂O₃, with the one at its top, and the neutral one of a bare O vacancy. None under −4 was tried, and those over +4 only for some impurities and added protons. The defect's own images are removed by that model too, with static permittivities, and its cell is lined up with the clean stack at the far atoms. The PAW files are Al_GW, Ga_d and O. VASP's warning from BRMIX comes once, as a charged cell's run starts from neutral atoms' densities, and is harmless there. Where mixing didn't settle, a run went on by direct minimisation, and any error from FEXCP is that first try's.", "known_errors": "Against measurements, this study's HSE06 values (r²SCAN's at metals) were off on average by 0.32 eV (28.4%) in 55 shifts of atoms at interfaces or defects (with the right sign in 50 of the 51 of 0.3 eV or more), 0.33 eV (12.1%) in 16 shifts between layers (with the right sign in 16 of the 16 of 0.3 eV or more) and 0.42 eV (42% of a typical shift of 1 eV) in 38 lines counted from another element's or from a metal's Fermi level. Our marks are 25% with nine right signs in ten for each of the first two groups, and 0.5 eV for the third. By those, the first misses. Without GeO₂'s values, whose miss led us to change Ge's PAW file, the first group was 0.29 eV (26.6%) off, and the first misses. 49 more measured values have no calculated one. A measured peak's assignment to a bonding is itself often inferred, and some were measured on another shell, as Ga's and Ge's 3d. Of the shifts in the first two groups, O's 12 were 0.50 eV (32.1%) off. As a test of the frozen core, HSE06's shifts between gas molecules were set against all-electron ΔSCF in PySCF: Al 2p was, on average over 2 shifts, 0.15 eV (12%) off; O 1s was, on average over 15 shifts, 0.02 eV (1%) off. In r²SCAN, a cell of twice the area moved six shifts in three clean stacks by up to 0.04 eV (4% of a shift of 1 eV), and a 4 × 4 mesh of k-points by up to 0.01. A shift between two layers includes this model's interface dipole. Its error can only be judged from the band offsets, which have the functional's own error too. In our DFT code's HSE06 its barrier for holes from β-Ga₂O₃ into amorphous Al₂O₃, as a mean over its interfaces, is 0.77 eV (14% of the latter layer's calculated gap) under the median of 3 laboratories' measurements, which span 0.8 eV. Over this study's defects the size checks average 0.02, 0.03 and 0.07 eV at charges 0, ±1 and ±2 (about 9, 3 and 6% of the initial-state changes), though far-reaching forms have none. At ±3 and ±4, where few have one, the correction for the defect's images averages 0.4 eV (25%). No higher charge has one, so those are the least sure. ", "notes": ["With the defect in charge +2, 7 bonds beyond the defect's own atoms have formed or broken, so the changes include a rearrangement of the stack."], "conventions": "A shift is positive where the binding energy is higher, and counts from a layer's mean line in the clean stack: Al 2p from that of the amorphous Al₂O₃ and O 1s from that of the β-Ga₂O₃. A mean line is that of the layer's regular inner atoms, with their mean initial state and the mean screening of up to three of them. A shift's initial-state part is that of the core's Kohn–Sham level in the ground state, and its final-state part is the rest, which comes from how the hole is screened. Each binding energy is calculated as a difference from the same line in a gas, and put on an absolute scale by the measured Al 2p at 79.33 eV in Al(C₅H₇O₂)₃ (as given in Schaaf, Lawrence Berkeley Laboratory preprint LBL-4176, 1975, on an old scale that is probably about 0.2 eV low) and O 1s at 539.9 eV in H₂O (as given in Huang, J. Chem. Theory Comput., 20, 7990, 2024). A shift uses no measured value. The valence edge of β-Ga₂O₃ is its bulk's, at the layer's middle in the clean stack, in each functional's own bands, and a crystal's includes spin–orbit coupling. Its distance from this cell's last filled level is our DFT code's, with r²SCAN's for PBEsol. A measurement from the Fermi level is higher by that level's height over the edge. An IAO charge is an atom's charge in our DFT code's intrinsic atomic orbitals, in HSE06, without the hole. Atoms keep their numbers in the clean stack. A depth counts from the plane that divides two layers, which an interface's own atoms can lie on either side of. Interface 1 is β-Ga₂O₃(-201) under amorphous Al₂O₃. Interface 2 is β-Ga₂O₃(-201) over amorphous Al₂O₃. Added atoms follow the last. A change is an atom's binding energy with the defect, less its own in the clean stack. Places in Å count from the defect's centre, with z across the layers. A size check is what a cell of twice the area, relaxed again, would add to a line's initial-state part, going by the potential at that atom in our DFT code's HSE06. The values don't include it.", "mean_lines_of_the_clean_stack": [{"line": "O 1s", "layer": "β-Ga₂O₃", "inner_atoms": 60, "of_which_a_hole_counts_in_the_mean": 3, "shift_eV": "the zero", "O 1s binding energy from the valence edge of β-Ga₂O₃, eV": {"HSE06": 527.69, "r²SCAN": 528.56, "PBEsol": 528.88}, "standard_deviation_of_their_initial_state_shifts_in_PBEsol_eV": 0.21, "slope_of_the_layer's_initial_state_shifts_along_z_in_PBEsol_eV_per_nm": -0.03, "part of the line that is screening by the other layers, in the continuum model, eV": 0.02}, {"line": "Al 2p", "layer": "amorphous Al₂O₃", "inner_atoms": 19, "of_which_a_hole_counts_in_the_mean": 3, "shift_eV": "the zero", "Al 2p binding energy from the valence edge of β-Ga₂O₃, eV": {"HSE06": 71.38, "r²SCAN": 72.24, "PBEsol": 72.47}, "standard_deviation_of_their_initial_state_shifts_in_PBEsol_eV": 0.25, "slope_of_the_layer's_initial_state_shifts_along_z_in_PBEsol_eV_per_nm": -0.06, "part of the line that is screening by the other layers, in the continuum model, eV": -0.04}, {"line": "O 1s", "layer": "amorphous Al₂O₃", "inner_atoms": 42, "of_which_a_hole_counts_in_the_mean": 3, "shift_eV": {"HSE06": 0.06, "r²SCAN": 0.11, "PBEsol": 0.1}, "O 1s binding energy from the valence edge of β-Ga₂O₃, eV": {"HSE06": 527.76, "r²SCAN": 528.67, "PBEsol": 528.99}, "standard_deviation_of_their_initial_state_shifts_in_PBEsol_eV": 0.45, "slope_of_the_layer's_initial_state_shifts_along_z_in_PBEsol_eV_per_nm": -0.06, "part of the line that is screening by the other layers, in the continuum model, eV": -0.04}], "the_same_atoms_in_the_clean_stack": [{"atom": "Al168", "place": "4.0 Å into the amorphous Al₂O₃ from interface 2", "bonds_angstrom": {"O259": 1.801, "O245": 1.823, "O218": 1.835, "O247": 1.88, "O215": 1.897}, "iao_charge": 1.32, "Al 2p shift, eV": {"HSE06": -0.27, "r²SCAN": -0.27, "PBEsol": -0.28}, "parts_of_PBEsol's_shift_eV": {"initial_state": -0.23, "final_state": -0.05}}, {"atom": "O265", "place": "3.4 Å into the amorphous Al₂O₃ from interface 2", "bonds_angstrom": {"Al184": 1.732, "Al195": 1.752, "Al176": 2.162}, "bond_angles_degrees": [116, 120, 123], "iao_charge": -0.89, "O 1s shift, eV": {"HSE06": -0.05, "r²SCAN": 0.01, "PBEsol": -0.01}, "parts_of_PBEsol's_shift_eV": {"initial_state": -0.88, "final_state": 0.87}}, {"atom": "O259", "place": "4.4 Å into the amorphous Al₂O₃ from interface 2", "bonds_angstrom": {"Al168": 1.801, "Al164": 1.887, "Al151": 1.892}, "bond_angles_degrees": [92, 93, 135], "iao_charge": -0.92, "O 1s shift, eV": {"HSE06": -0.72, "r²SCAN": -0.68, "PBEsol": -0.64}, "parts_of_PBEsol's_shift_eV": {"initial_state": -1.52, "final_state": 0.88}}], "with_the_defect": [{"charge": "+2", "net_spin_moment_mu_B": 0, "Fermi levels at which our DFT code's HSE06 has it lowest of the charges that stayed at the defect, in eV over the valence edge of β-Ga₂O₃ where that layer comes nearest, in a gap of 4.19 eV": [0.0, 3.92], "place": "2.6 Å into the amorphous Al₂O₃ from interface 2", "new_bonds_angstrom": {"Al168–O227": 1.9, "Al175–O211": 2.12, "Al195–O228": 1.87, "Al195–O234": 2.1, "Al198–O265": 1.83}, "broken_bonds_angstrom": {"Ga4–O199": 2.47, "Al173–O228": 2.52, "Al176–O265": 3.46, "Al195–O227": 3.97}, "atoms_with_a_hole": [{"atom": "Al168", "which": "1.7 Å from the defect's centre", "place": "4.1 Å into the amorphous Al₂O₃ from interface 2", "bonds_angstrom": {"O259": 1.774, "O247": 1.848, "O215": 1.852, "O227": 1.899, "O245": 1.909}, "iao_charge": 1.33, "Al 2p shift, eV": {"HSE06": 0.91, "r²SCAN": 0.88, "PBEsol": 0.81}, "parts_of_PBEsol's_shift_eV": {"initial_state": 0.83, "final_state": -0.02}, "change_eV": {"HSE06": 1.18, "r²SCAN": 1.15, "PBEsol": 1.09}, "parts_of_PBEsol's_change_eV": {"initial_state": 1.06, "final_state": 0.03}}, {"atom": "O265", "which": "4.0 Å from the defect's centre", "place": "3.0 Å into the amorphous Al₂O₃ from interface 2", "bonds_angstrom": {"Al195": 1.767, "Al184": 1.815, "Al198": 1.831}, "bond_angles_degrees": [92, 123, 140], "iao_charge": -0.89, "O 1s shift, eV": {"HSE06": 1.56, "r²SCAN": 1.57, "PBEsol": 1.44}, "parts_of_PBEsol's_shift_eV": {"initial_state": 0.48, "final_state": 0.96}, "change_eV": {"HSE06": 1.6, "r²SCAN": 1.56, "PBEsol": 1.45}, "parts_of_PBEsol's_change_eV": {"initial_state": 1.36, "final_state": 0.09}}, {"atom": "O259", "which": "2.0 Å from the defect's centre", "place": "4.1 Å into the amorphous Al₂O₃ from interface 2", "bonds_angstrom": {"Al151": 1.738, "Al168": 1.774, "Al164": 1.992}, "bond_angles_degrees": [94, 122, 134], "iao_charge": -0.9, "O 1s shift, eV": {"HSE06": 0.8, "r²SCAN": 0.82, "PBEsol": 0.77}, "parts_of_PBEsol's_shift_eV": {"initial_state": -0.22, "final_state": 0.99}, "change_eV": {"HSE06": 1.52, "r²SCAN": 1.49, "PBEsol": 1.4}, "parts_of_PBEsol's_change_eV": {"initial_state": 1.3, "final_state": 0.1}}], "near_atoms_angstrom": {"Al168": [0.24, 0.81, -1.44], "O227": [-1.45, 0.03, -1.06], "O259": [1.09, -0.75, -1.46], "Al151": [1.54, -1.57, 0.01], "Al198": [-2.32, 0.68, 0.28], "O245": [1.74, 1.67, -0.62], "O247": [-0.44, 2.48, -1.03], "O229": [0.93, -1.98, 1.61], "O238": [-2.46, -0.81, 1.27], "O208": [2.92, -0.78, 0.75], "O235": [-2.02, 1.78, 1.64], "Al177": [-2.12, -1.38, -1.95], "Al158": [1.01, 3.2, 0.04], "O215": [-0.2, 1.13, -3.21], "O257": [1.32, -3.11, -0.86], "O222": [-0.74, -1.63, -3.0], "Al164": [0.87, -2.43, -2.5], "O265": [-3.43, 1.99, -0.35]}, "PBEsol's initial-state changes of the near atoms' lines, with no hole, eV": {"Al168 2p": 1.06, "O227 1s": 0.15, "O259 1s": 1.3, "Al151 2p": 0.62, "Al198 2p": 0.96, "O245 1s": 0.88, "O247 1s": 0.73, "O229 1s": 0.96, "O238 1s": 0.64, "O208 1s": 0.6, "O235 1s": 0.45, "Al177 2p": 0.52, "Al158 2p": 0.44, "O215 1s": 0.73, "O257 1s": 0.74, "O222 1s": 0.45, "Al164 2p": 0.63}}, {"charge": "0", "net_spin_moment_mu_B": 0, "Fermi levels at which our DFT code's HSE06 has it lowest of the charges that stayed at the defect, in eV over the valence edge of β-Ga₂O₃ where that layer comes nearest, in a gap of 4.19 eV": [3.93, 4.19], "place": "2.6 Å into the amorphous Al₂O₃ from interface 2", "atoms_with_a_hole": [{"atom": "Al168", "which": "1.8 Å from the defect's centre", "place": "4.0 Å into the amorphous Al₂O₃ from interface 2", "bonds_angstrom": {"O259": 1.784, "O245": 1.835, "O247": 1.857, "O215": 1.908, "Al198": 2.755}, "iao_charge": 1.09, "Al 2p shift, eV": {"HSE06": -0.55, "r²SCAN": -0.58, "PBEsol": -0.51}, "parts_of_PBEsol's_shift_eV": {"initial_state": -0.02, "final_state": -0.49}, "change_eV": {"HSE06": -0.27, "r²SCAN": -0.31, "PBEsol": -0.23}, "parts_of_PBEsol's_change_eV": {"initial_state": 0.22, "final_state": -0.45}, "size_check_eV": 0.0}, {"atom": "O265", "which": "4.5 Å from the defect's centre", "place": "3.4 Å into the amorphous Al₂O₃ from interface 2", "bonds_angstrom": {"Al184": 1.734, "Al195": 1.754, "Al176": 2.149}, "bond_angles_degrees": [115, 121, 124], "iao_charge": -0.89, "O 1s shift, eV": {"HSE06": -0.1, "r²SCAN": -0.04, "PBEsol": -0.06}, "parts_of_PBEsol's_shift_eV": {"initial_state": -0.91, "final_state": 0.85}, "change_eV": {"HSE06": -0.05, "r²SCAN": -0.05, "PBEsol": -0.04}, "parts_of_PBEsol's_change_eV": {"initial_state": -0.04, "final_state": 0.0}, "size_check_eV": -0.01}, {"atom": "O259", "which": "2.3 Å from the defect's centre", "place": "4.3 Å into the amorphous Al₂O₃ from interface 2", "bonds_angstrom": {"Al168": 1.784, "Al151": 1.822, "Al164": 1.926}, "bond_angles_degrees": [94, 96, 137], "iao_charge": -0.91, "O 1s shift, eV": {"HSE06": -0.57, "r²SCAN": -0.53, "PBEsol": -0.49}, "parts_of_PBEsol's_shift_eV": {"initial_state": -1.08, "final_state": 0.59}, "change_eV": {"HSE06": 0.15, "r²SCAN": 0.14, "PBEsol": 0.15}, "parts_of_PBEsol's_change_eV": {"initial_state": 0.44, "final_state": -0.29}, "size_check_eV": 0.0}], "near_atoms_angstrom": {"Al198": [-1.45, 0.34, 0.33], "Al168": [0.66, 0.89, -1.36], "Al151": [1.34, -1.31, 0.01], "O259": [1.42, -0.69, -1.7], "O247": [-0.22, 2.48, -0.96], "O238": [-2.14, -1.0, 1.33], "O229": [0.96, -1.96, 1.64], "O245": [2.09, 1.81, -0.67], "O227": [-2.62, 0.25, -1.1], "O235": [-2.05, 1.69, 1.43], "O208": [2.91, -0.72, 0.73], "O257": [1.12, -2.96, -0.79], "O222": [-0.82, -1.49, -2.78], "O215": [-0.14, 1.14, -3.08], "Al177": [-2.36, -1.33, -1.94], "Al158": [1.2, 3.24, 0.07], "Al164": [0.88, -2.36, -2.48], "O265": [-3.38, 2.91, -0.77]}, "PBEsol's initial-state changes of the near atoms' lines, with no hole, eV": {"Al198 2p": 0.0, "Al168 2p": 0.22, "Al151 2p": 0.32, "O259 1s": 0.44, "O247 1s": 0.19, "O238 1s": -0.08, "O229 1s": 0.25, "O245 1s": 0.13, "O227 1s": -0.19, "O235 1s": -0.05, "O208 1s": 0.11, "O257 1s": 0.1, "O222 1s": 0.03, "O215 1s": 0.04, "Al177 2p": -0.07, "Al158 2p": 0.04, "Al164 2p": 0.14}}], "agreement_of_the_functionals_on_the_changes": {"margin": 0.1, "all methods": {"on_each_atom's_sign": {"agree": 5, "disagree": 0, "too_close_to_tell": 1}, "on_each_pair's_order": {"agree": 14, "disagree": 0, "too_close_to_tell": 1}}, "r²SCAN against HSE06": {"on_each_atom's_sign": {"agree": 5, "disagree": 0, "too_close_to_tell": 1}, "on_each_pair's_order": {"agree": 14, "disagree": 0, "too_close_to_tell": 1}, "mean_difference": -0.025, "mean_absolute_difference_as_percent_of_the_mean_size": 3.1, "mean_absolute_difference_in_changes_between_atoms_as_percent_of_their_mean_size": 1.9}, "PBEsol against HSE06": {"on_each_atom's_sign": {"agree": 5, "disagree": 0, "too_close_to_tell": 1}, "on_each_pair's_order": {"agree": 14, "disagree": 0, "too_close_to_tell": 1}, "mean_difference": -0.0517, "mean_absolute_difference_as_percent_of_the_mean_size": 8.6, "mean_absolute_difference_in_changes_between_atoms_as_percent_of_their_mean_size": 9.5}}, "median minutes for one hole on 32 CPUs, with each functional starting from the last one's orbitals": {"PBEsol": 4.3, "r²SCAN": 6.0, "HSE06": 36.9}, "run_times": ["single points of the ground state in VASP, in PBEsol, then r²SCAN, then HSE06, 3 runs (269 to 270 atoms): 3,667 to 5,207 s each on 32 vCPUs (AMD EPYC, Intel Xeon).", "single points with a core hole in VASP, in PBEsol, then r²SCAN, then HSE06, 18 runs (269 to 270 atoms): 2,009 to 4,254 s each on 32 vCPUs (AMD EPYC, Intel Xeon)."]}